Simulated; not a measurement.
{"series": "Core levels of the products of the adsorption of ClF3 on monoclinic ZrO₂(-111)", "what_changes": "how the surface is ended", "about": "These values are gathered from the members' own records, and the series may have further members that aren't given here. A pair of members is compared in the methods that have both. The methods disagree on it if two put it in opposite orders, each by more than any stated margin, and it's otherwise too close to tell if one is within that margin. Signs are counted likewise. A percentage is null where the mean size is within the margin. Agreement between methods doesn't show that they're right.", "quantities": [{"quantity": "F 1s binding energy from the clean face's vacuum level, in eV", "methods_and_checks": ["Plane-wave PAW DFT in VASP 6.6.1, as the difference of total energies with and without a core hole, corrected on a surface for the hole's periodic images. Each functional takes the same structure, which r²SCAN+rVV10 in our DFT code relaxed, mostly from a learned potential's proposal. Each element's binding energies are tied to one measured line, so the functionals' agreement on their size shows little, and it's their changes between members that test them. The runs have a frozen core, and on our test molecules r²SCAN's 2p shifts of Al, Si, P and S were on average 6 to 7% larger than all-electron PySCF's, by up to 0.6 eV, and some metals' were off by as large a share or more. A small shift whose initial- and final-state parts nearly cancel can be off by a larger one. A member with unlike atoms of an element gives the sort that its note names. Unless the quantity names an element, that atom can be of another element from one member to the next, as the one that binds comes first. Outside metals each face has its own zero, its vacuum level, so a change of binding energy between faces includes that of their potentials, and spectra wouldn't show it as it stands. Members can differ in their site and coverage, and their own records have the known errors."], "members": [{"member": "bare monoclinic ZrO₂(-111)", "note": "1s of F, bonded to 2 Zr of the surface; its sort is unchecked against measurements", "r²SCAN": 689.62, "HSE06": 689.59, "PBEsol": 689.63}, {"member": "hydroxylated monoclinic ZrO₂(-111), with 4.5 bridging OH per nm²", "note": "1s of F, bonded to Zr of the surface; its sort is unchecked against measurements", "r²SCAN": 688.59, "HSE06": 688.53, "PBEsol": 688.62}], "agreement": {"margin": 0.1, "all methods": {"on_each_member's_sign": {"agree": 2, "disagree": 0}, "on_each_pair's_order": {"agree": 1, "disagree": 0}}, "HSE06 against r²SCAN": {"on_each_member's_sign": {"agree": 2, "disagree": 0}, "on_each_pair's_order": {"agree": 1, "disagree": 0}, "mean_difference": -0.045, "mean_absolute_difference_as_percent_of_the_mean_size": 0.0, "mean_absolute_difference_in_changes_between_members_as_percent_of_their_mean_size": 2.9}, "PBEsol against r²SCAN": {"on_each_member's_sign": {"agree": 2, "disagree": 0}, "on_each_pair's_order": {"agree": 1, "disagree": 0}, "mean_difference": 0.02, "mean_absolute_difference_as_percent_of_the_mean_size": 0.0, "mean_absolute_difference_in_changes_between_members_as_percent_of_their_mean_size": 1.9}}}, {"quantity": "shift from free ClF3's F bonded to Cl, in eV", "methods_and_checks": ["Plane-wave PAW DFT in VASP 6.6.1, as the difference of total energies with and without a core hole, corrected on a surface for the hole's periodic images. Each functional takes the same structure, which r²SCAN+rVV10 in our DFT code relaxed, mostly from a learned potential's proposal. Each element's binding energies are tied to one measured line, so the functionals' agreement on their size shows little, and it's their changes between members that test them. The runs have a frozen core, and on our test molecules r²SCAN's 2p shifts of Al, Si, P and S were on average 6 to 7% larger than all-electron PySCF's, by up to 0.6 eV, and some metals' were off by as large a share or more. A small shift whose initial- and final-state parts nearly cancel can be off by a larger one. A member with unlike atoms of an element gives the sort that its note names. Unless the quantity names an element, that atom can be of another element from one member to the next, as the one that binds comes first. Outside metals each face has its own zero, its vacuum level, so a change of binding energy between faces includes that of their potentials, and spectra wouldn't show it as it stands. Members can differ in their site and coverage, and their own records have the known errors."], "members": [{"member": "bare monoclinic ZrO₂(-111)", "note": "1s of F, bonded to 2 Zr of the surface; counted from free ClF3's F bonded to Cl (the mean of 3 such atoms, at 693.16 eV in r²SCAN, which lie from 692.35 to 694.77); its sort is unchecked against measurements", "r²SCAN": -3.54, "HSE06": -3.52, "PBEsol": -3.54}, {"member": "hydroxylated monoclinic ZrO₂(-111), with 4.5 bridging OH per nm²", "note": "1s of F, bonded to Zr of the surface; counted from free ClF3's F bonded to Cl (the mean of 3 such atoms, at 693.16 eV in r²SCAN, which lie from 692.35 to 694.77); its sort is unchecked against measurements", "r²SCAN": -4.57, "HSE06": -4.58, "PBEsol": -4.55}], "agreement": {"margin": 0.1, "all methods": {"on_each_member's_sign": {"agree": 2, "disagree": 0}, "on_each_pair's_order": {"agree": 1, "disagree": 0}}, "HSE06 against r²SCAN": {"on_each_member's_sign": {"agree": 2, "disagree": 0}, "on_each_pair's_order": {"agree": 1, "disagree": 0}, "mean_difference": 0.005, "mean_absolute_difference_as_percent_of_the_mean_size": 0.4, "mean_absolute_difference_in_changes_between_members_as_percent_of_their_mean_size": 2.9}, "PBEsol against r²SCAN": {"on_each_member's_sign": {"agree": 2, "disagree": 0}, "on_each_pair's_order": {"agree": 1, "disagree": 0}, "mean_difference": 0.01, "mean_absolute_difference_as_percent_of_the_mean_size": 0.2, "mean_absolute_difference_in_changes_between_members_as_percent_of_their_mean_size": 1.9}}}, {"quantity": "shift from the substrate's own line, of a surface atom that the species has changed, in eV", "methods_and_checks": ["Plane-wave PAW DFT in VASP 6.6.1, as the difference of total energies with and without a core hole, corrected on a surface for the hole's periodic images. Each functional takes the same structure, which r²SCAN+rVV10 in our DFT code relaxed, mostly from a learned potential's proposal. Each element's binding energies are tied to one measured line, so the functionals' agreement on their size shows little, and it's their changes between members that test them. The runs have a frozen core, and on our test molecules r²SCAN's 2p shifts of Al, Si, P and S were on average 6 to 7% larger than all-electron PySCF's, by up to 0.6 eV, and some metals' were off by as large a share or more. A small shift whose initial- and final-state parts nearly cancel can be off by a larger one. A member with unlike atoms of an element gives the sort that its note names. Unless the quantity names an element, that atom can be of another element from one member to the next, as the one that binds comes first. Outside metals each face has its own zero, its vacuum level, so a change of binding energy between faces includes that of their potentials, and spectra wouldn't show it as it stands. Members can differ in their site and coverage, and their own records have the known errors."], "members": [{"member": "bare monoclinic ZrO₂(-111)", "note": "3d5/2 of surface Zr bonded to 5 O, and to 2 F of the species; its sort is unchecked against measurements", "r²SCAN": 0.21, "HSE06": 0.24, "PBEsol": 0.2}, {"member": "hydroxylated monoclinic ZrO₂(-111), with 4.5 bridging OH per nm²", "note": "3d5/2 of surface Zr bonded to 6 O, and to F of the species; its sort is unchecked against measurements", "r²SCAN": 0.12, "HSE06": 0.12, "PBEsol": 0.13}], "agreement": {"margin": 0.1, "all methods": {"on_each_member's_sign": {"agree": 2, "disagree": 0}, "on_each_pair's_order": {"agree": 0, "disagree": 0, "too_close_to_tell": 1}}, "HSE06 against r²SCAN": {"on_each_member's_sign": {"agree": 2, "disagree": 0}, "on_each_pair's_order": {"agree": 0, "disagree": 0, "too_close_to_tell": 1}, "mean_difference": 0.015, "mean_absolute_difference_as_percent_of_the_mean_size": 9.1, "mean_absolute_difference_in_changes_between_members_as_percent_of_their_mean_size": null}, "PBEsol against r²SCAN": {"on_each_member's_sign": {"agree": 2, "disagree": 0}, "on_each_pair's_order": {"agree": 0, "disagree": 0, "too_close_to_tell": 1}, "mean_difference": 0.0, "mean_absolute_difference_as_percent_of_the_mean_size": 6.1, "mean_absolute_difference_in_changes_between_members_as_percent_of_their_mean_size": null}}}]}